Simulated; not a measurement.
{"formula": "MgAg5Au4", "space_group": "P-1", "property": "orbital make-up of the electronic states", "method": {"name": "r²SCAN, with Löwdin's projections of the states", "program": "our DFT code", "known_error": "In our tests on 61 crystals, our DFT code and VASP agreed within 0.05 eV on a centre and 1 point on a share nine times in ten, but another choice of orbitals often changes a share by 10 to 60% of itself, and typically moves a centre by 0.1 eV, or by 0.3 for an early metal's d and 0.7 for a metal's p."}, "notes": ["Our DFT code projects the states on free atoms' orbitals, made orthogonal by Löwdin's method, and our own script averages over energy, so counts and shares are approximate.", "A shell's centre is the mean energy of the middle 80% of its filled states, over all its element's atoms, and its marks are the means around their 10% and 90% points. Its count includes its share of the bonds, so a formally empty shell has one too.", "Energies are from the Fermi level, and states are counted down to −12 eV. A shell may have gaps between its marks, so its centre is a mean and needn't be a level. Weight in a distant band can pull a mark far out, and the centre too.", "Densities of states are of both spins, and are converged to about 5%, except beside narrow peaks and in dips. Those at the Fermi level are averaged over about 0.1 eV, so beside a steep edge they take in its tail.", "These states are calculated without spin–orbit coupling, which would split Au 5d."], "caution": "Some of these results are doubtful; see the notes after them.", "structure": {"cell": {"a": 5.007, "b": 5.858, "c": 6.473, "alpha": 76.89, "beta": 74.97, "gamma": 73.66}, "sites": [["Mg", "1a", 0, 0, 0], ["Ag", "1c", 0, 0.5, 0], ["Ag", "2i", 0.2, 0.7985, 0.5996], ["Ag", "2i", 0.403, 0.5969, 0.2004], ["Au", "2i", 0.1938, 0.2959, 0.604], ["Au", "2i", 0.4031, 0.0989, 0.1972]], "relaxed_in": "r²SCAN", "starting_structure": "a calculated one from the Alexandria database"}, "values": {"filled_shells": {"Ag 4d": {"electrons_per_atom": 9.9, "centre_eV": -4.8, "lower_mark_eV": -6.3, "upper_mark_eV": -3.2}, "Au 5d": {"electrons_per_atom": 9.8, "centre_eV": -4.5, "lower_mark_eV": -6.3, "upper_mark_eV": -2.9}}, "states_at_the_fermi_level_per_eV_per_atom": 0.26, "mean_states_per_eV_per_atom_in_ranges_from_the_fermi_level": {"−1.5 to 0 eV": 0.25, "−0.3 to 0 eV": 0.27, "0 to 0.3 eV": 0.26, "0 to 1.5 eV": 0.26}, "shares_at_the_fermi_level_percent": {"Au 5d": 11, "Ag 4d": 8, "the rest": 81}, "states_at_the_fermi_level_per_eV_per_atom_of_its_element": {"Ag 4d": 0.04, "Au 5d": 0.074}}, "ground_state": {"method": "r²SCAN", "program": "our DFT code", "energy_above_hull_meV_per_atom": 25, "magnetic_order": "none"}, "notes_on_the_results": {"notes": ["Within 1.5 eV of the Fermi level the density of states, per eV and atom and averaged over about 0.1 eV, is highest (0.27) at −0.30 eV. Within 1.5 eV of the Fermi level it is lowest (0.23) at −0.65 eV.", "The rest of the states lies in shells that aren't named, such as most elements' outer s, or in no orbital, as between the atoms. At the Fermi level it is so large that the named shells are a poor description. Most metals' empty p shells aren't projected on, so their neighbours' counts and shares take in part of that weight."]}, "run_times": {"this_property": ["Our DFT code, r²SCAN single point with density of states (10 atoms, 336 k-points, 1,848-point k-mesh for the density of states): 78 s on 16 vCPUs (AMD EPYC)."]}}